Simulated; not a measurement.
{"formula": "CsRbK2OCl2", "space_group": "I4mm", "property": "effective masses", "method": {"name": "r²SCAN+rVV10 without spin–orbit coupling or phonons, as the bare bands' conductivity masses, averaged over each edge's carriers at 300 K", "program": "The DFT code and BoltzTraP2 26.3.1"}, "notes": ["A carrier's mass is the harmonic mean over directions.", "The distance to the next band is the least at one k-point, among the states within 0.1 eV of the edge.", "Values are capped at 50 mₑ. A heavier mass is only rough, and the interpolation's noise can make it far too light.", "The remaining notes are on the crystal's structure and ground state.", "The gap in r²SCAN+rVV10 is typically 20 to 30% too narrow, by our tests."], "caution": "Some of these results are doubtful; see the notes after them.", "values": {"electron_mass_mₑ": 0.47, "electron_masses_by_direction_mₑ": {"in the ab plane": 0.46, "along c": 0.52}, "electron_density_of_states_mass_mₑ": 0.46, "effective_density_of_conduction_states_at_300_K_per_cm3": 7.9e+18, "conduction_bottom_at": "Γ", "distance_to_the_next_conduction_band_eV": 0.93, "hole_mass_mₑ": 1.9, "hole_masses_by_direction_mₑ": {"in the ab plane": 1.2, "along c": "over 50"}, "hole_density_of_states_mass_mₑ": 6.1, "effective_density_of_valence_states_at_300_K_per_cm3": 3.8e+20, "valence_top_at": "Γ", "distance_to_the_next_valence_band_eV": 0.0}, "structure": {"cell": {"a": 5.092, "c": 16.806}, "sites": [["Cs", "2a", 0, 0, 0], ["Rb", "2a", 0, 0, 0.3201], ["K", "4b", 0, 0.5, 0.1614], ["O", "2a", 0, 0, 0.1624], ["Cl", "2a", 0, 0, 0.5255], ["Cl", "2a", 0, 0, 0.7899]], "relaxed_in": "r²SCAN+rVV10", "starting_structure": "a calculated one from the Open Quantum Materials Database"}, "ground_state": {"method": "r²SCAN+rVV10", "program": "dft", "energy_above_hull_meV_per_atom": 19, "magnetic_order": "none"}, "notes_on_the_results": {"notes": ["Holes, whose edge lies at Γ: 1.24 mₑ in the ab plane and 92 along c, with a harmonic mean of 1.85. Their density-of-states mass, with all bands and valleys, is 6.14 mₑ. Two bands meet at the edge, to within 5 meV.", "The gap of these bands, 1.38 eV, is well under HSE06's with spin–orbit coupling, 2.31, so their edges may be other states than the real ones, or have other shapes."], "on_the_method": {"known_error": "These bands' gap is far from HSE06's, which our tests don't cover, and a light band's mass can then be off by a factor of two or more."}}, "run_times": {"this_property": ["r²SCAN+rVV10 single point with band energies, 2 runs (7 atoms, 75 k-points): 8 s (bands at 1 k-point) and 13 s (bands at 30 k-points) on 4 vCPUs (Intel Xeon).", "r²SCAN+rVV10 single point with band energies, 5 runs (7 atoms, 75 k-points): from 8 s (bands at 200 k-points) to 37 s (bands at 244 k-points) on 16 vCPUs, summing to 82 s.", "BoltzTraP2, band interpolation and Boltzmann transport (7 atoms, 4 bands, 577 irreducible k-points): 13 s on 4 vCPUs (AMD EPYC).", "Together these used 24 vCPU-minutes."]}}